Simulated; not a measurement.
{"formula": "Ga2O3", "space_group": "C2/m", "property": "a dopant's or impurity's charge states, levels and formation energy", "of": {"defect": "interstitial B"}, "series": ["Guests between the atoms in Ga2O3 (C2/m)", "B between the atoms in different crystals"], "results": {"r²SCAN": {"method": {"name": "r²SCAN supercell at one k-point, searched from several starting structures in PBEsol, with more supplied afterwards, corrected for its size, and set against HSE06's band edges, with the energies of the states that are stable or nearly so from a larger supercell of 160 atoms", "program": "VASP 6.6.1 for the supercells and the alignment of the band edges, and our DFT code for the host's permittivities, gap in HSE06 and competing phases, with our own scripts for the search, the relaxations and the size correction", "known_error": "As it's run here, against 10 measured levels of interstitials (all in Si or Ge), this method was 0.08 eV off on average, or 7% of the gap (18% at worst), where guessing mid-gap is 27% off. Any that it didn't find in the gap (2) count as at its edge. That passed our mark. The tests of the method as it's run here weren't blind: the calculation, and our rules for which values count, were refined after results on those cases had been seen, though nothing was fitted to them. Formation energies were checked only for 8 interstitial 3d metals in Si, and were 0.43 eV (16%) from measured ones on average, and mostly too low.", "formation_energies": "They are VASP's, all lowered by 0.15 eV, which is our DFT code's difference from it on single points at a charge of +3, each with its own elements. That is because VASP's PAW files here are lighter."}, "values": {"host_band_gap_in_HSE06_eV": 4.2, "stable_charges": [3, 1, 0], "further_charges_may_be_stable": true, "transition_levels": [{"charges": "+3/+1", "above_valence_band_eV": 3.54, "below_conduction_band_eV": 0.66}, {"charges": "+1/0", "rests_on": "a hydrogen-like model with r²SCAN's band mass", "above_valence_band_eV": 4.17, "below_conduction_band_eV": 0.03, "kind": "shallow donor"}], "formation_energy_with_fermi_level_at_valence_band_top_eV": {"+3": -6.59, "+1": 0.49, "0": 4.66}, "formation_energy_with_fermi_level_in_mid_gap_eV": -0.3, "growth_for_these_energies": {"favours_the_defect": "most", "chemical_potentials_from_elements_at_0_K_eV": {"B": -1.44}, "in_equilibrium_with": ["solid GaO from our own calculations", "solid GaBO₃ from the Materials Project"]}}, "bader_charges": {"method": "Bader's partition of r²SCAN's density in our DFT code, on VASP's structures and spins, in units of e. They are usually much smaller than formal charges.", "by_the_cell's_charge": {"+3": {"guest": 2.4, "nearest_neighbours": [{"element": "O", "count": 4, "mean_charge": -1.46, "in_the_perfect_crystal": -1.33}]}, "+1": {"guest": 1.38, "nearest_neighbours": [{"element": "O", "count": 2, "mean_charge": -1.51, "in_the_perfect_crystal": -1.33}]}}}, "second_code": {"method": "Our DFT code repeated the stable states in r²SCAN as single points on VASP's structures and spins, with its own PAW files and its own energies of the elements. It then searched each for a lower electronic state, with the spin free and the atoms held. The structures, the band edges, any change in a larger supercell and any hydrogen-like estimate are taken from the first calculation, so those aren't checked.", "formation_energy_from_the_elements_in_mid_gap": {"VASP_eV": -1.59, "dft_eV": -1.74, "difference_as_percent": -9.4}, "search_by_charge": {"+3": "It found no state more than 0.05 eV lower.", "+1": "It found no state more than 0.05 eV lower."}}}, "HSE06": {"method": {"name": "HSE06 supercell at one k-point, with the atoms relaxed from where r²SCAN left them after a search in PBEsol, and from the structures that were supplied afterwards, and corrected for its size, with r²SCAN's changes of energy in a larger supercell of 160 atoms", "program": "Our DFT code, after the semilocal runs in VASP 6.6.1, with our own scripts for the search, the relaxations and the size correction", "known_error": "As it's run here, against 9 measured levels of interstitials (all in Si or Ge), this method was 0.13 eV off on average, or 12% of the gap (28% at worst), where guessing mid-gap is 26% off. Any that it didn't find in the gap (2) count as at its edge. That missed our pass mark, since it lacked over a fifth of the levels. It gave no value for 1 more. The tests of the method as it's run here weren't blind: the calculation, and our rules for which values count, were refined after results on those cases had been seen, though nothing was fitted to them."}, "values": {"host_band_gap_eV": 4.21, "stable_charges": null, "transition_levels": [{"charges": "+3/+1", "above_valence_band_eV": null, "below_conduction_band_eV": null}, {"charges": "+1/0", "above_valence_band_eV": null, "below_conduction_band_eV": null}]}}, "DD-RSH-CAM": {"method": {"name": "DD-RSH-CAM supercell at one k-point, with the atoms relaxed from where r²SCAN left them after a search in PBEsol, and from the structures that were supplied afterwards, and corrected for its size, with r²SCAN's changes of energy in a larger supercell of 160 atoms", "program": "Our DFT code, after the semilocal runs in VASP 6.6.1, with our own scripts for the search, the relaxations and the size correction", "known_error": "As it's run here, against 9 measured levels of interstitials (all in Si or Ge), this method was 0.23 eV off on average, or 20% of the gap (54% at worst), and mostly too high, where guessing mid-gap is 26% off. Any that it didn't find in the gap (2) count as at its edge. That missed our pass mark, since it lacked over a fifth of the levels. It gave no value for 1 more. The tests of the method as it's run here weren't blind: the calculation, and our rules for which values count, were refined after results on those cases had been seen, though nothing was fitted to them."}, "values": {"host_band_gap_eV": 5.72, "stable_charges": null, "transition_levels": [{"charges": "+3/+1", "above_valence_band_eV": null, "below_conduction_band_eV": null}, {"charges": "+1/0", "above_valence_band_eV": null, "below_conduction_band_eV": null}]}}}, "agreement": "This defect has settled charges or levels only in r²SCAN, so no other functional confirms them.", "formation_energy_from_the_elements_in_mid_gap": {"about": "The guest comes from its element at 0 K, and any atom that it replaces returns to its own, so no compound limits their chemical potentials. The Fermi level is in the middle of HSE06's gap, and each method has its own lowest charge there. The elements have r²SCAN's structures and magnetic orders in each method, but for weak moments and moves worth under 0.05 eV, and any change that r²SCAN found in a larger supercell is added in each. Unless it's noted otherwise, the r²SCAN and rev-vdW-DF2 values are VASP's, shifted by our DFT code's difference from it on single points in r²SCAN. The HSE06 value comes from the same code and supercells as its levels, with no dispersion forces. The rev-vdW-DF2 value comes from single points in VASP on r²SCAN's structures and spins, at each charge within 0.5 eV of the lowest in r²SCAN. HSE06's and rev-vdW-DF2's formation energies haven't been checked against measurements.", "r²SCAN": {"program": "VASP, shifted towards our DFT code", "charge": 3, "energy_eV": -1.74}, "HSE06": {"program": "our DFT code", "charge": 3, "energy_eV": -2.0, "by_charge_with_fermi_level_at_valence_band_top_eV": {"+3": -8.31}}, "rev-vdW-DF2": {"program": "VASP, shifted towards our DFT code", "charge": 3, "energy_eV": -1.79}, "agreement": {"on_the_sign": "they agree", "spread_eV": 0.26, "spread_as_percent_of_the_mean_size": 14}}, "explaining_quantities": {"about": "These are for the first supercell, and the charges that came out stable, except those whose energy is only an estimate. Each functional relaxes from the last one's structure, and stops once it's predicted to gain under 8 meV more (16 in r²SCAN, after its first step), so distances may be a few hundredths of an Å off its own minimum, or still the last one's. One k-point can split bonds that should be equal, by as much as 6% for a soft centre in a narrow gap, and so a splitting of that size doesn't show a real distortion. A guest's move off its site may be false too. Orbitals are Kohn–Sham ones at the supercell's one k-point, which misses the band edges, and count from that functional's own valence-band top with no correction for the cell's charge, so they aren't transition levels. The nearest atoms needn't all be bonded.", "host_band_edges_on_r²SCAN's_structure_with_the_mean_potentials_aligned": {"r²SCAN": {"valence_band_top_eV": 0.0, "conduction_band_bottom_eV": 3.0}, "HSE06": {"valence_band_top_eV": -0.86, "conduction_band_bottom_eV": 3.34}}, "host_static_permittivity_in_r²SCAN_principal_values": [10.1, 10.5, 12.4], "r²SCAN": {"moments_and_shares": "within VASP's atomic spheres", "by_charge": {"+3": {"nearest_atoms_Å": {"O": [1.49, 1.51, 1.52, 1.53]}, "largest_move_of_a_host_atom_Å": 0.47, "the_cell's_moment_μB": 0, "highest_filled_orbital": {"eV": -0.13, "percent_on_the_guest": 0}, "lowest_empty_orbital": {"eV": 3.62, "percent_on_the_guest": 0}}, "+1": {"nearest_atoms_Å": {"O": [1.35, 1.42, 2.63], "Ga": [1.98]}, "largest_move_of_a_host_atom_Å": 0.64, "the_cell's_moment_μB": 0, "highest_filled_orbital": {"eV": 1.39, "percent_on_the_guest": 19}, "lowest_empty_orbital": {"eV": 3.89, "percent_on_the_guest": 1}}}}, "HSE06": {"moments_and_shares": "Hirshfeld's and Voronoi's, in our DFT code", "by_charge": {"+3": {"is_settled": false, "nearest_atoms_Å": {"O": [1.47, 1.49, 1.5, 1.5]}, "largest_move_of_a_host_atom_Å": 0.48, "the_cell's_moment_μB": 0, "highest_filled_orbital": {"eV": -0.12, "percent_on_the_guest": 0}, "lowest_empty_orbital": {"eV": 4.87, "percent_on_the_guest": 0}}, "+1": {"is_settled": false, "nearest_atoms_Å": {"O": [1.34, 1.39, 2.68], "Ga": [1.99]}, "largest_move_of_a_host_atom_Å": 0.63, "the_cell's_moment_μB": 0, "highest_filled_orbital": {"eV": 1.71, "percent_on_the_guest": 28}, "lowest_empty_orbital": {"eV": 5.12, "percent_on_the_guest": 1}}}}, "DD-RSH-CAM": {"moments_and_shares": "Hirshfeld's and Voronoi's, in our DFT code", "by_charge": {"+3": {"is_settled": false, "nearest_atoms_Å": {"O": [1.47, 1.48, 1.49, 1.49]}, "largest_move_of_a_host_atom_Å": 0.51, "the_cell's_moment_μB": 0, "highest_filled_orbital": {"eV": -0.12, "percent_on_the_guest": 0}, "lowest_empty_orbital": {"eV": 6.42, "percent_on_the_guest": 0}}, "+1": {"is_settled": false, "nearest_atoms_Å": {"O": [1.33, 1.38], "Ga": [2.0, 2.69]}, "largest_move_of_a_host_atom_Å": 0.63, "the_cell's_moment_μB": 0, "highest_filled_orbital": {"eV": 2.14, "percent_on_the_guest": 31}, "lowest_empty_orbital": {"eV": 6.69, "percent_on_the_guest": 1}}}}}, "structure": {"host": {"relaxed_in": "r²SCAN", "relaxed_by": "our DFT code", "cell": {"a": 12.256, "b": 3.04, "c": 5.809, "beta": 103.81}, "sites": [["Ga", "4i", 0.0905, 0, 0.2948], ["Ga", "4i", 0.3413, 0, 0.1856], ["O", "4i", 0.1642, 0, 0.6091], ["O", "4i", 0.1733, 0, 0.0635], ["O", "4i", 0.4963, 0, 0.7562]], "starting_structure": "a measured one from the Crystallography Open Database"}, "defect_in_r²SCAN": {"supercell_vectors_Å": [[7.517, 1.52, -5.638], [-6.128, 7.599, -0.002], [4.74, 7.599, 5.643]], "the_16_nearest_atoms_from_the_guest_by_charge_Å": {"+3": [["O", -1.15, 0.0, 0.94], ["O", -0.51, 0.0, -1.42], ["O", 0.93, 1.2, 0.09], ["O", 0.92, -1.22, 0.08], ["Ga", 1.82, -0.01, -1.39], ["Ga", -2.25, 0.0, -0.7], ["Ga", 1.6, 1.5, 1.85], ["Ga", 1.6, -1.51, 1.85], ["Ga", -1.67, 1.56, 2.39], ["O", 2.6, -0.01, 2.1], ["Ga", -1.68, -1.58, 2.41], ["O", 1.6, 1.5, -2.53], ["O", 1.61, -1.51, -2.54], ["O", 0.2, 1.48, 3.07], ["O", 0.2, -1.52, 3.07], ["O", -2.94, -1.62, -0.79]], "+1": [["O", -0.34, -0.54, 1.18], ["O", 1.26, 0.62, -0.2], ["Ga", -1.36, -0.51, -1.35], ["O", -0.84, 2.35, 0.83], ["Ga", -1.21, 0.95, 2.17], ["O", 0.09, -0.72, -2.58], ["Ga", 2.06, 0.83, 1.54], ["O", 1.53, -2.18, -0.48], ["Ga", 1.94, -0.77, -1.76], ["Ga", -1.33, 2.35, -0.96], ["O", -2.46, 0.97, -1.44], ["O", 0.73, 0.97, 2.83], ["Ga", -1.15, -2.19, 2.07], ["Ga", 1.99, -2.2, 1.32], ["O", 0.03, 2.34, -2.26], ["O", -2.29, -2.09, -1.29]]}}}, "notes": {"on all the methods": ["Charges from +3 to −1 were calculated, in a supercell of 80 atoms whose images lie 9.5 Å apart. There, at one mean-value k-point, away from Γ, VASP relaxed 72 defect structures with PBEsol, and then, with r²SCAN, the best at each charge that the defect held. A relaxation stops, often at its first step in the second functional, once it is predicted to gain under 4 meV more in the first or 8 meV in the second (16 after its first step), and that gain is counted. One that runs out of steps may have up to 50 meV left. The size correction (after Kumagai and Oba) uses a static permittivity of 10.1 to 12.5 by axis. Of the structures in PBEsol, 24 began from random places, at charges of +3 and +1, and five of these came to no usable end. Where PBEsol left other forms near the best there, the lowest few were relaxed in r²SCAN too. Last, four in PBEsol began from the best structure of a nearby charge. That stage found no clearly lower state that is counted. Since the first supercell's size can decide between close structures, two more of them, at a charge of +3, were relaxed in r²SCAN in a larger one too. For the charge +3 such a structure lies 0.21 eV (5% of HSE06's gap) below the earlier choice there, and 0.06 eV above it in the first supercell. It takes that one's place in both cells. Unless it was supplied later, a structure that was replaced didn't go on to the hybrids, in which it could be the lower. After all that, one more structure was supplied, since earlier runs suggested a lower state or a further stable charge. At +3 there was one that this study's own search had found and set aside, since atoms that it pushes outwards end in the far half of the first supercell. That one was relaxed in r²SCAN in the first supercell and, if it was sound there, in the larger one, which decides. At +3 it gave no clearly lower state that is counted in r²SCAN. A form that had been set aside was also relaxed in PBEsol at any nearby charges that the defect held, and was supplied there only if it then seemed likely to win.", "But for what was supplied, only its likeliest places and some random ones were calculated, so a lower one may have been missed.", "A guest that takes a host atom's site, and leaves that atom between the others, can count as this defect too, but the search often misses such forms. The values aren't compared with those of the two as separate defects, which may cost less.", "Only the nearest neighbours are listed, so longer bonds may be left out.", "Every value leaves out spin–orbit coupling, which in r²SCAN hardly changes the host's gap.", "The host was relaxed with its symmetry kept. On a coarser k-mesh that both codes took, VASP's gap with the supercell's PAW files differs from our DFT code's in HSE06 by −0.022 eV (−0.5%), and in DD-RSH-CAM by −0.020 eV (−0.4%).", "DD-RSH-CAM's share of exact exchange comes from the electronic permittivity in r²SCAN, and wasn't made self-consistent. Fitted to the screening in the random-phase approximation on r²SCAN's bands, its inverse range is 1.48 Å⁻¹.", "The search can still miss a lower structure. In 91 settled defects of a random sample, twelve further random starting structures at each charge that they held lowered the least energy at some Fermi level by over 0.1 eV in 11, in r²SCAN's first supercell. The median of those falls was 0.4 eV (17% of the gap), and the largest 1.9 eV. Counting unstable charges too, 27 of 424 states fell by over 0.1 eV. This record's values include no such further random structures.", "To scale any error here, 0.1 eV is 2.4% of this crystal's gap in HSE06. The tests and other runs of ours that the methods' notes cite mostly used earlier builds of the programs."], "on r²SCAN": ["Aligned by the mean electrostatic potential, HSE06's valence-band top lies 0.86 eV below r²SCAN's, and its conduction-band bottom 0.34 eV above r²SCAN's, whose gap is 3.00 eV with the supercell's settings. Unless it is said below, a deep level stays put while those edges move, so its depth changes by that edge's shift.", "With r²SCAN, VASP also relaxed the states that are stable or nearly so in a larger supercell, of 160 atoms whose images lie 12.2 Å apart, and corrected them likewise. That changed their energies by −0.10 eV at +3 and −0.02 eV at +1. The results include those changes, while the structures are the first cell's. Any other charge takes the change of the nearest one that was repeated, or of that one's earlier structure where the larger cell chose another. Counting from the valence-band top, and with the structures that the larger cell chose, the first cell alone gave (+3/+1) unsettled at 3.50 eV; (+1/0) shallow, about 0.03 eV from the conduction-band bottom by a hydrogen-like model. A still larger cell might move the formation energy by up to as much again, either way.", "The level (+3/+1) is where those two charges cross, but the charge +2 may be stable between them, since no state was found that holds its electron, but with a calculated band mass of 0.26 free-electron masses that would be bound too tightly for a hydrogen-like model. The charge of +1 may not be stable at all, since the state at a charge of +2 may lie lower. The level (+1/0) is shallow: no deeper state of its electron was found by a search that began in PBEsol, and a hydrogen-like model with a calculated band mass of 0.26 free-electron masses binds it by roughly 0.03 eV.", "At a charge of +3, it has 4 O at 1.49 to 1.53 Å. At a charge of +1, it has 2 O at 1.35 to 1.42 Å.", "From its element at 0 K, whatever else that would form, it costs 1.44 eV less.", "These further numbers aren't settled. With a calculated band mass of 0.26 free-electron masses, a hydrogen-like model would bind the electron at a charge of +2 by roughly 0.27 eV, though it doesn't hold for so tight an orbit.", "With the Fermi level at the valence-band top, the formation energy is 9.79 eV at a charge of −1. By these runs that charge is never stable, and in a larger cell the defect may not keep it.", "O₂ is taken as no richer than at 1000 K and 1 bar, and all else is at 0 K. With the Fermi level less than 2.20 eV above the valence-band top its energy is below zero, so it would form until it had pushed the Fermi level back.", "The size correction reaches 1.8 eV in the first supercell, so the energy at a charge of +3 is less sure. HSE06 often makes so wide a gap too narrow, by a few tenths of an eV or, in the widest, by over 2 eV, so levels may lie further from one edge or both than is given, and one just inside the true gap may be missed. The edges' error also passes into the formation energies of charged states, and of those with a shallow or localised carrier.", "The chemical potentials rest on energies at 0 K in r²SCAN, by our DFT code, of the elements, the host and any competing phases, each relaxed within its symmetry and searched for lower magnetic states in small cells. Those phases were picked from lists of known and predicted crystals by earlier calculations and learned potentials' estimates, so one may have been missed. Unmeasured cells that seem to be only the host with a little of the guest weren't counted.", "The potentials depend on a compound of which our lists have no measured structure. If it isn't really so stable, the defect would usually cost less."], "on HSE06": ["Our DFT code then relaxed the perfect cell and five of the defect's structures in HSE06, on the same lattice. The perfect cell's atoms moved by up to 0.02 Å, which gained 0.04 eV, and the defect's structures were given the same moves beforehand. The valence-band top and the gap of 4.21 eV are HSE06's by our DFT code for the crystal's own cell, whose atoms were relaxed likewise, but on a k-mesh and with its symmetry kept. That widened the gap by 0.01 eV.", "At each structure's end our DFT code searched for a lower electronic state, with the net spin free. The atoms were held in that search, so it can miss a state that is lower only once they have moved. For the states that count it found none more than 0.03 eV lower.", "Last, this hybrid relaxed the defect straight from each supplied structure. At +3 that gave no clearly lower state that is counted.", "With r²SCAN, VASP also relaxed the states that are stable or nearly so in a larger supercell, of 160 atoms whose images lie 12.2 Å apart, and corrected them likewise. That changed their energies by −0.10 eV at +3 and −0.02 eV at +1. HSE06 wasn't run in that cell, and its energies at those charges are given the same changes. Any other charge takes the change of the nearest one that was repeated, or of that one's earlier structure where the larger cell chose another.", "As the Fermi level rises through the gap, the defect's charge seems to go from +3 to +1, then 0. (+3/+1) isn't settled: at a charge of +2, no state was found that holds its electron, but with a calculated band mass of 0.26 free-electron masses that would be bound too tightly for a hydrogen-like model. Whatever that state's energy, the charges +3 and +1 cross 3.68 eV above the valence-band top and 0.52 eV below the conduction-band bottom. The charge of +1 may not be stable at all, since the state at a charge of +2 may lie lower. (+1/0) is shallow: no deeper state of its electron was found, and a hydrogen-like model with a calculated band mass of 0.26 free-electron masses binds it by roughly 0.03 eV. No negative state was found to be stable in the gap.", "Counting from the valence-band top, the study from r²SCAN's energies, in HSE06's gap of 4.20 eV on r²SCAN's structure, has (+3/+1) unsettled at 3.54 eV; (+1/0) shallow, about 0.03 eV from the conduction-band bottom by a hydrogen-like model.", "At a charge of +3, it has 4 O at 1.47 to 1.50 Å. At a charge of +1, it has 2 O at 1.34 to 1.39 Å.", "In HSE06 some of the charge is in a band at a charge of 0, so that state is left out.", "The defect's own relaxation in HSE06 gained 0.10 eV at +3, 0.07 eV at +1 and 0.05 eV at −1.", "These further numbers aren't settled. A state at a charge of 0 isn't counted, since some of the charge is in a band. If it is counted, then by HSE06's own states, at +3, +1, 0 and −1, (+1/0) lies 0.63 eV inside the conduction band. The energy of so spread an electron depends on the cell. At its one k-point, the perfect crystal's lowest empty level lies 0.87 eV above the conduction-band bottom, and the electron gains up to 0.16 eV by exchange with itself.", "HSE06 often makes so wide a gap too narrow, by a few tenths of an eV or, in the widest, by over 2 eV, so levels may lie further from one edge or both than is given, and one just inside the true gap may be missed."], "on DD-RSH-CAM": ["Our DFT code then relaxed the perfect cell and five of the defect's structures in DD-RSH-CAM, on the same lattice. The perfect cell's atoms moved by up to 0.06 Å, which gained 0.19 eV, and the defect's structures were given the same moves beforehand. The valence-band top and the gap of 5.72 eV are DD-RSH-CAM's by our DFT code for the crystal's own cell, whose atoms were relaxed likewise, but on a k-mesh and with its symmetry kept. That widened the gap by 0.04 eV. DD-RSH-CAM's share of exact exchange falls from 100% at short range to 26% at long range, which is the inverse of the crystal's electronic permittivity, and is half way between at 0.3 Å.", "At each structure's end our DFT code searched for a lower electronic state, with the net spin free. The atoms were held in that search, so it can miss a state that is lower only once they have moved. For the states that count it found none more than 0.03 eV lower.", "Last, this hybrid relaxed the defect straight from each supplied structure. At +3 that gave no clearly lower state that is counted.", "With r²SCAN, VASP also relaxed the states that are stable or nearly so in a larger supercell, of 160 atoms whose images lie 12.2 Å apart, and corrected them likewise. That changed their energies by −0.10 eV at +3 and −0.02 eV at +1. DD-RSH-CAM wasn't run in that cell, and its energies at those charges are given the same changes. Any other charge takes the change of the nearest one that was repeated, or of that one's earlier structure where the larger cell chose another.", "As the Fermi level rises through the gap, the defect's charge seems to go from +3 to +1, then 0. (+3/+1) isn't settled: at a charge of +2, no state was found that holds its electron, but with a calculated band mass of 0.26 free-electron masses that would be bound too tightly for a hydrogen-like model. Whatever that state's energy, the charges +3 and +1 cross 4.78 eV above the valence-band top and 0.95 eV below the conduction-band bottom. The charge of +1 may not be stable at all, since the state at a charge of +2 may lie lower. (+1/0) is shallow: no deeper state of its electron was found, and a hydrogen-like model with a calculated band mass of 0.26 free-electron masses binds it by roughly 0.03 eV. No negative state was found to be stable in the gap (though the crossing (+1/−1) lies only 0.18 eV inside the conduction band).", "Counting from the valence-band top, the study from r²SCAN's energies, in HSE06's gap of 4.2 eV, has (+3/+1) unsettled at 3.54 eV; (+1/0) shallow, about 0.03 eV from the conduction-band bottom by a hydrogen-like model.", "At a charge of +3, it has 4 O at 1.48 Å. At a charge of +1, it has 2 O at 1.33 to 1.38 Å.", "At a charge of −1 it can rearrange, but the best such structure that was found misses being stable by 0.39 eV where it comes nearest: it has 1 O at 1.32 Å, and one O atom has moved 1.2 Å away from it.", "In DD-RSH-CAM some of the charge is in a band at a charge of 0, so that state is left out.", "The defect's own relaxation in DD-RSH-CAM gained 0.34 eV at +3, 0.25 eV at +1 and 0.14 eV at −1.", "These further numbers aren't settled. A state at a charge of 0 isn't counted, since some of the charge is in a band. If it is counted, then by DD-RSH-CAM's own states, at +3, +1, 0 and −1, (+1/0) lies 0.31 eV inside the conduction band. The energy of so spread an electron depends on the cell. At its one k-point, the perfect crystal's lowest empty level lies 0.91 eV above the conduction-band bottom, and the electron gains up to 0.50 eV by exchange with itself.", "In our tests on oxides of Zn, Cd or main-group metals, DD-RSH-CAM's gap was usually wider than the measured one, in nine of them by 0.7 eV on average. So this gap may be too wide, and levels may lie nearer one edge or both than is given."]}, "run_times": ["HSE06 single point, with a search for lower states, in our DFT code (80 atoms): 13 s on one H100.", "HSE06 relaxation, with a search for lower states, in our DFT code, 2 runs (80 to 81 atoms): 15 to 19 s each on one H100.", "HSE06 band edges of the host in our DFT code (10 atoms): 18 s on 16 vCPUs (AMD EPYC).", "HSE06 relaxation of the host's own cell in our DFT code (10 atoms): 97 s on 8 vCPUs (Intel Xeon).", "HSE06 band edges of the host in our DFT code (10 atoms): 29 s on 8 vCPUs (AMD EPYC).", "HSE06 relaxation, with a search for lower states, in our DFT code, 2 runs (81 atoms): 392 to 491 s each on 8 vCPUs (AMD EPYC).", "HSE06 relaxation, with a search for lower states, in our DFT code, 2 runs (81 atoms): 18 to 23 s each on one H200.", "DD-RSH-CAM single point, with a search for lower states, in our DFT code (80 atoms): 28 s on one H100.", "DD-RSH-CAM relaxation, with a search for lower states, in our DFT code (80 atoms): 19 s on one H200.", "DD-RSH-CAM band edges of the host in our DFT code (10 atoms): 24 s on 16 vCPUs (AMD EPYC).", "DD-RSH-CAM relaxation of the host's own cell in our DFT code (10 atoms): 240 s on 8 vCPUs (Intel Xeon).", "DD-RSH-CAM band edges of the host in our DFT code (10 atoms): 210 s on 8 vCPUs (Intel Xeon).", "DD-RSH-CAM relaxation, with a search for lower states, in our DFT code, 2 runs (81 atoms): 744 to 1,085 s each on 8 vCPUs (AMD EPYC, Intel Xeon).", "DD-RSH-CAM relaxation, with a search for lower states, in our DFT code, 3 runs (81 atoms): 27 to 41 s each on one H100.", "HSE06 single point of a reference in our DFT code (12 atoms): 20 s on 8 vCPUs (AMD EPYC).", "r²SCAN single point, with a search for lower states, in our DFT code, 3 runs (80 to 81 atoms): 33 to 54 s each on 8 vCPUs (AMD EPYC).", "r²SCAN single point of a reference in our DFT code (12 atoms): 4 s on 8 vCPUs (AMD EPYC)."]}